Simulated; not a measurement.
{"formula": "Ca2BiSb", "space_group": "R3m", "property": "band gap", "method": {"name": "HSE06, without phonons or spin–orbit coupling, but for the values that name the coupling", "program": "dft", "known_error": "In our tests HSE06 closed several narrow gaps, of up to 0.3 eV, and an optical one of 0.75 eV. A zero can also be false where the real crystal has a lower symmetry."}, "caution": "The crystal's structure or ground state is in some doubt; see the notes after the results.", "structure": {"cell": {"a": 4.905, "c": 19.277}, "sites": [["Ca", "3a", 0, 0, 0], ["Ca", "3a", 0, 0, 0.1811], ["Bi", "3a", 0, 0, 0.4274], ["Sb", "3a", 0, 0, 0.5858]], "relaxed_in": "r²SCAN+rVV10", "starting_structure": "a calculated one from the Alexandria database"}, "values": {"band_gap_eV": 0.0, "band_gap_with_spin_orbit_eV": 0.0}, "ground_state": {"method": "r²SCAN+rVV10", "program": "dft", "energy_above_hull_meV_per_atom": 82, "band_gap_eV": 0.0, "band_gap_with_spin_orbit_eV": 0.0, "magnetic_order": "none"}, "notes_on_the_results": {"notes": ["The valence and conduction bands overlap, by at least 0.04 eV.", "When HSE06 is made self-consistent with spin–orbit coupling, any gap is still under 0.05 eV.", "The remaining notes are on the crystal's structure and ground state.", "The ground state's bands, in r²SCAN+rVV10, touch or overlap only slightly, and that functional can close a real gap.", "Spin–orbit coupling takes the ground state's density of states at the Fermi level from 0.09 to 0.12 per eV per atom."]}, "run_times": {"this_property": ["HSE06 single point with band energies (4 atoms, 128 k-points, bands at 3 k-points): 21 s on 16 vCPUs (AMD EPYC).", "HSE06+SOC single point with band energies (4 atoms, 128 k-points, bands at 3 k-points): 3.0 min on 16 vCPUs (AMD EPYC).", "Together these used 53 vCPU-minutes."]}}